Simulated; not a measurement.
{"formula": "La8Rh2IrPt", "space_group": "P2/m", "property": "relaxed structure and formation energy", "method": {"name": "r²SCAN", "program": "our DFT code", "known_error": "On alloys and other crystals with few anions or none in our tests, it missed measured formation enthalpies by 0.05 eV per atom and volumes by 1.5% on average. Its competing phases and elements may have used any of our builds. Put on one zero, their energies agreed within 0.13 meV per atom in nine of ten, but about one magnetic run in fifty ended in another state."}, "notes": ["A learned potential took the relaxation's first steps, and DFT finished it. No distortion of lower symmetry was looked for, except any that an order of spins or orbitals brings, so the crystal may be unstable against one.", "The values with spin–orbit coupling rest on a further run, with no atom moved. All the others leave it out. In our tests on six compounds, our DFT code and VASP differed by 0.01 eV per atom on average in the coupling's effect on the formation energy.", "The hull is built from a list of measured and predicted phases of these elements, in the same method. Most of those were relaxed by a learned potential and then loosely by DFT, which in a few left the potential's cell as it was.", "In our tests the cohesive energies of 22 transition metals missed by 0.4 eV per atom on average, and a compound carries its elements' errors in proportion.", "The states at the Fermi level are averaged over about 0.1 eV.", "A label such as La1 counts that element's sites, in the structure's order.", "The formation energy is relative to double hcp La, fcc Rh, fcc Ir and fcc Pt.", "Our list of phases has no other structure of this formula, so none was compared."], "structure": {"cell": {"a": 6.872, "b": 8.578, "c": 6.876, "beta": 90.03}, "sites": [["La", "2m", 0.2184, 0, 0.8346], ["La", "2n", 0.2151, 0.5, 0.8393], ["La", "4o", 0.2768, 0.2441, 0.3363], ["Rh", "2i", 0, 0.2504, 0], ["Ir", "1g", 0.5, 0, 0.5], ["Pt", "1h", 0.5, 0.5, 0.5]], "relaxed_in": "r²SCAN", "before_relaxation": {"source": "a calculated one from the Alexandria database", "space_group": "P2/m", "cell": {"a": 6.821, "b": 8.587, "c": 6.87, "beta": 90.22}, "sites": [["La", "2m", 0.2315, 0, 0.8366], ["La", "2n", 0.2285, 0.5, 0.8419], ["La", "4o", 0.2651, 0.2441, 0.338], ["Rh", "2i", 0, 0.2504, 0], ["Ir", "1g", 0.5, 0, 0.5], ["Pt", "1h", 0.5, 0.5, 0.5]]}}, "values": {"formation_energy_eV_per_atom": -0.668, "energy_above_hull_meV_per_atom": 41, "cohesive_energy_eV_per_atom": 5.26, "band_gap_eV": 0.0, "states_at_fermi_level_per_eV_per_atom": 0.91, "unenhanced_sommerfeld_coefficient_mJ_per_K2_per_mol_of_atoms": 2.15, "density_g_per_cm3": 6.98, "volume_Å3_per_atom": 33.78, "magnetic_order": "none", "formation_energy_with_spin_orbit_eV_per_atom": -0.656, "band_gap_with_spin_orbit_eV": 0.0, "states_at_fermi_level_with_spin_orbit_per_eV_per_atom": 0.92, "dimensions_of_bonding": 3, "is_polar": false, "nearest_neighbours_Å": {"La–Ir": 2.83, "La–Rh": 2.83, "La–Pt": 2.9}, "neighbours": {"La1": "2 Rh at 2.86 Å, 1 Ir at 3.01 Å and 11 La at 3.77 to 4.29 Å", "La2": "2 Rh at 2.83 Å, 1 Pt at 3.05 Å and 1 La at 3.69 Å", "La3": "1 Ir at 2.83 Å, 1 Pt at 2.90 Å, 1 Rh at 2.99 Å and 10 La at 3.80 to 4.30 Å", "Rh": "6 La (2 at 2.83, 2 at 2.86 and 2 at 2.99 Å) [octahedron, angles 82 to 98°]", "Ir": "6 La (4 at 2.83 and 2 at 3.01 Å) [octahedron, angles 85 to 95°]", "Pt": "6 La (4 at 2.90 and 2 at 3.05 Å) [octahedron, angles 82 to 98°]"}, "lowest_mixture_of_other_formulas": [{"formula": "La5Rh3", "space_group": "P-1", "share_of_atoms": 0.444, "formation_energy_eV_per_atom": -0.67, "structure_is_from": "Alexandria"}, {"formula": "La7Ir3", "space_group": "P6_3mc", "share_of_atoms": 0.278, "formation_energy_eV_per_atom": -0.635, "structure_is_from": "the Materials Project"}, {"formula": "La7Pt3", "space_group": "P6_3mc", "share_of_atoms": 0.278, "formation_energy_eV_per_atom": -0.844, "structure_is_from": "the Materials Project"}], "energy_above_that_mixture_meV_per_atom": 41}, "notes_on_the_results": {"notes": ["No lower state came from starting with parallel or opposed spins."]}, "run_times": {"relaxation_and_ground_state": ["The learned potential PET-MAD, first guess at the structure, which DFT may not use (12 atoms): 11 s on 4 vCPUs (Intel Xeon).", "Our DFT code, r²SCAN single point, 2 runs (12 atoms): 27 s (90 k-points, light settings) and 64 s (36 k-points, spin-polarised) on 4 vCPUs (AMD EPYC).", "Our DFT code, r²SCAN single point, 19 runs (12 atoms): from 14 s to 63 s (both of those: 90 k-points, spin-polarised, light settings) on 16 vCPUs (AMD EPYC), summing to 8.8 min.", "Our DFT code, r²SCAN relaxation (12 atoms, 96 k-points, 8 steps): 35 s on 16 vCPUs (AMD EPYC).", "Our DFT code, r²SCAN single point with band energies (12 atoms, 108 k-points, bands at 186 k-points): 32 s on 16 vCPUs (AMD EPYC).", "Our DFT code, r²SCAN single point with density of states (12 atoms, 54 k-points, 432-point k-mesh for the density of states): 22 s on 16 vCPUs (AMD EPYC).", "Our DFT code, r²SCAN+SOC single point with density of states (12 atoms, 54 k-points, 432-point k-mesh for the density of states): 2.0 min on 16 vCPUs (AMD EPYC).", "Together these used 3.4 vCPU-hours."]}}